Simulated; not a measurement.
{"formula": "CsYTe3O8", "space_group": "R-3", "property": "the gap in a hybrid whose exact exchange follows the crystal's screening at every distance", "method": {"name": "a range-separated dielectric-dependent hybrid, starting from the crystal as relaxed in r²SCAN", "program": "dft", "run_in": "DD-RSH-CAM with spin–orbit coupling", "in_general": "DD-RSH-CAM (Chen et al., 2018, Phys. Rev. Materials 2, 073803) has full exact exchange at short range, and at long range a share 1/ε∞, by r²SCAN. Elements beyond Ni bring spin–orbit coupling, except beside some lanthanides. Zero-point motion is omitted. On 37 semiconductors without O or Cu, at measured cells, its mean error was 0.16 eV, and plain HSE06's 0.22. Many oxides' gaps are 0.5 to 1 eV too wide. The DFT code gives the permittivity, the screening and the levels. Our own scripts fit the range, and find the band edges, taking levels between the k-mesh's points from a like hybrid of shorter range."}, "notes": ["The DFT code calculated the crystal as relaxed in r²SCAN, with no atom moved, and made its orbitals self-consistent in the dielectric-dependent hybrid DD-RSH-CAM. Here its share of exact exchange falls from 100% at short range to 25.3% at long range, and the rest is PBE's. The share is half way down when two electrons are 0.36 Å apart."], "values": {"band_gap_by_DD-RSH-CAM_in_eV": 5.8, "excess_of_the_least_direct_gap_over_the_band_gap_by_DD-RSH-CAM_in_eV": 0.05, "electronic_permittivity_by_r²SCAN": 3.95, "inverse_range_of_the_screening_in_Å⁻¹": 1.31}, "structure": {"cell": {"a": 7.341, "c": 29.149}, "sites": [["Cs", "6c", 0, 0, 0.1422], ["Y", "3a", 0, 0, 0], ["Y", "3b", 0, 0, 0.5], ["Te", "18f", 0.0011, 0.4972, 0.9402], ["O", "6c", 0, 0, 0.261], ["O", "6c", 0, 0, 0.383], ["O", "18f", 0.0062, 0.2486, 0.9515], ["O", "18f", 0.0413, 0.5244, 0.1227]], "relaxed_in": "r²SCAN", "starting_structure": "a measured one from the Crystallography Open Database"}, "notes_on_the_results": {"notes": ["The share at long range is the inverse of the electronic permittivity, which by perturbation theory in r²SCAN is 3.95, the mean of the principal values 3.75, 4.05 and 4.05.", "The inverse range, μ = 1.31 Å⁻¹, is fitted to the screening, as calculated at 1908 wavevectors in the random-phase approximation on r²SCAN's bands.", "Band gap in DD-RSH-CAM, with spin–orbit coupling: 5.80 eV, indirect, from a point near k = (0, 0.39, 0.55) to Γ. The least direct gap is 5.85 eV, at Γ. Without the coupling the band gap is 5.86 eV. Here k is in the reciprocal axes of the conventional cell."]}, "run_times": {"this_calculation": ["r²SCAN DFPT permittivity and Born charges with their ground state (26 atoms, 25 k-points, further k-points of its own for the field's response): 21 s on 16 vCPUs (AMD EPYC).", "RPA@r²SCAN dielectric matrix at one q-point with its ground state (26 atoms, 4 k-points, 1,892 empty bands, 150 eV screening cutoff): 79 s on 16 vCPUs (AMD EPYC).", "DD-RSH-CAM single point (26 atoms, 16 k-points): 46 s on 16 vCPUs (AMD EPYC).", "DD-RSH-CAM's screened stand-in single point with band energies (26 atoms, 16 k-points, bands at 5 k-points): 2.1 min on 16 vCPUs (AMD EPYC).", "r²SCAN+SOC single point with band energies (26 atoms, 16 k-points, with a search for the band edges over many further k-points): 13 s on 16 vCPUs (AMD EPYC).", "DD-RSH-CAM+SOC single point (26 atoms, 16 k-points): 2.8 min on 32 vCPUs (AMD EPYC).", "DD-RSH-CAM's screened stand-in+SOC single point with band energies (26 atoms, 16 k-points, bands at 2 k-points): 6.9 min on 16 vCPUs (AMD EPYC).", "Together these used 4.6 vCPU-hours."]}}